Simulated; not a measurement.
{"formula": "GaAs", "space_group": "F-43m", "property": "point defect", "of": {"defect": "Ag on Ga's site"}, "method": {"name": "HSE06 supercell at one k-point, with the atoms relaxed from where r²SCAN left them after a search in PBEsol, and corrected for its size, with r²SCAN's changes of energy in a larger supercell of 128 atoms", "program": "VASP 6.6.1, with our DFT code for the band gap and the permittivities, and pydefect 0.10.1 for the correction", "known_error": "Twelve levels of V to Ni in five semiconductors, none an oxide or halide, lay 0.2 eV too near the valence band on average and up to 0.75; those tests had no larger supercell, no relaxation in the hybrid and no 4d or 5d guest. This method failed a later check on impurities of many sorts, though it would have passed without the cases in Ge. It missed 11 of 52 measured levels, and we allowed at most a fifth. With each missed one put at a band edge, it was off by 17% of the gap on average, and a guess of mid-gap by 24%. That leaves out 54 more, which it hadn't settled or hadn't been run for. Of the 33 in hosts other than Ge it missed 2, and was off by 9%, against that guess's 24%."}, "notes": ["Each charge's spin was chosen at a k-point that splits degenerate levels, and in PBEsol unless another came close there, so a higher one may be the true one. Only the nearest neighbours are listed, so longer bonds may be left out."], "caution": "Some of these results are doubtful; see the notes after them.", "values": {"host_band_gap_eV": 1.35, "further_charges_may_be_stable": true}, "structure": {"cell": {"a": 5.666}, "sites": [["Ga", "4a", 0, 0, 0], ["As", "4c", 0.25, 0.25, 0.25]], "relaxed_in": "r²SCAN", "starting_structure": "a measured one from the Crystallography Open Database"}, "ground_state": {"method": "r²SCAN", "program": "our DFT code", "energy_above_hull_meV_per_atom": 0, "magnetic_order": "none"}, "notes_on_the_results": {"notes": ["Charges from 0 to −4 were calculated, in a supercell of 54 atoms whose images lie 12.0 Å apart. There, at one mean-value k-point, away from Γ, VASP relaxed 15 defect structures with PBEsol, and then, with r²SCAN, the best at each charge that the defect held. A relaxation stops, often at its first step in the second functional, once it is predicted to gain under 4 meV more in the first or 8 meV in the second, and that gain is counted. One that runs out of steps may have up to 50 meV left. The size correction (after Kumagai and Oba) uses a static permittivity of 13.6.", "VASP then relaxed the perfect cell and three of the defect's structures in HSE06, on the same lattice. The perfect cell's atoms hardly moved. The valence-band top is the perfect cell's highest level, moved by r²SCAN's step from its k-point to the true top, and the gap of 1.4 eV is HSE06's by our DFT code.", "A carrier is widely spread in the hybrid. In so small a cell its exchange with itself and the size correction then make its level too deep, so that isn't settled. In our tests such acceptors came out 0.15 to 0.35 eV deeper than measured.", "With r²SCAN, VASP also relaxed the states that are stable or nearly so in a larger supercell, of 128 atoms whose images lie 16.0 Å apart, and corrected them likewise. That changed their energies by +0.12 eV at 0, +0.04 eV at −1 and −0.08 eV at −2. HSE06 wasn't run in that cell, and its energies at those charges are given the same changes. A still larger cell might move a level by up to as much again, either way.", "As the Fermi level rises through the gap, the defect's charge goes from 0 to −1, then −2. (0/−1) isn't settled, and came out 0.36 eV above the valence-band top and 0.99 eV below the conduction-band bottom. (−1/−2) isn't settled, and came out 0.80 eV above the valence-band top and 0.55 eV below the conduction-band bottom. No positive state was found to be stable in the gap.", "Counting from the valence-band top, the study from r²SCAN's energies, in the same gap, has (0/−1) at 0.25 eV; (−1/−2) at 0.63 eV.", "At a charge of −2, it has 4 As at 2.49 Å, where Ga had 4 As at 2.45 Å. At a charge of −1, with one unpaired electron and 69% of the atoms' spin on three As and one Ag, it has 4 As at 2.49 to 2.52 Å, where Ga had 4 As at 2.45 Å. At a charge of 0, it has 4 As at 2.48 to 2.53 Å, where Ga had 4 As at 2.45 Å.", "The defect's own relaxation in HSE06 gained 0.01 eV at 0, 0.00 eV at −1 and 0.00 eV at −2. At a charge of 0 a carrier has a wide orbital, which in so small a cell gains up to 0.11 eV too much by exchange with itself, so it may be bound that much less.", "The following capture's numbers are only for information, and aren't settled, since its level isn't. At a charge of −2 the defect can capture a hole from the valence-band top, which frees 0.80 eV. The atoms then move, by 1.6 amu^½ Å in mass-weighted distance, and give 0.11 eV to phonons, so the emission peaks at 0.69 eV. By the forces that set off that motion, the phonons' mean energy is 24 meV, and so the Huang–Rhys factor is 4.6. That makes the band 0.12 eV wide at half its height in the cold, and 0.18 eV at 300 K. The two states' parabolas cross 1.1 eV up, which is the classical barrier to capture without light. Any error in HSE06's gap passes into these energies.", "Where Ag has a partly filled d or f shell, its levels are less sure, since its starting structures and spins come from semilocal functionals, and a hybrid too can misplace such a shell. No run was made at a positive charge, since the search stops where PBEsol shows no level of the defect's own for more holes, so such a state isn't ruled out.", "In r²SCAN another spin lay about as low at a charge of 0. The hybrid may not have been run with that spin, so such a charge may be more stable than it seems here.", "The functionals r²SCAN, HSE06 and DD-RSH-CAM agree that this defect can turn negative (an acceptor level), and that it is stable at a charge of 0, −1 and −2. A level counts here however deep it is, and needn't dope the crystal. Further charges may be stable in each. No level has a value in two of them. These results aren't independent: each hybrid starts from r²SCAN's structures and spins and tries no other charge, and r²SCAN takes HSE06's band edges.", "Across a series of dopants on Ga's site in this crystal, r²SCAN, HSE06 and DD-RSH-CAM mostly agree on the trend of the levels that all three give as values. Among 19 dopants, 142 pairs of those levels have the same charges and lie at least 5% of the gap apart in some functional, and all three put 128 of these pairs in the same order. That leaves out any level that one of them doesn't settle, on which they may agree less. On whether a dopant can turn positive, negative, both or neither anywhere in the gap, they agree for 26 of the 29 whose stable charges all three give.", "The remaining notes are on the crystal's structure and ground state.", "At its size, the gap in r²SCAN is typically 20 to 40% too narrow, by our tests, and can be under half the real one."]}, "run_times": {"this_property": ["Our DFT code, r²SCAN single point (2 atoms, 6×6×6 k-mesh): 3 s on 4 vCPUs (AMD EPYC).", "Our DFT code, HSE06 single point with band energies (2 atoms, 7×7×7 k-mesh, bands at 1 k-point): 8 s on 16 vCPUs (AMD EPYC).", "Our DFT code, r²SCAN single point with band energies (2 atoms, 7×7×7 k-mesh, bands at 4 k-points): 4 s on 4 vCPUs (AMD EPYC).", "Our DFT code, r²SCAN DFPT Γ-point phonons, permittivity and Born charges with their ground state (2 atoms, 8×8×8 k-mesh, further k-points of its own for the field's response): 16 s on 4 vCPUs (Intel Xeon).", "pydefect, finite-size charge corrections, 23 runs: 2 to 3 s each on 4 vCPUs, summing to 48 s.", "Its runs, timed or not, include those on the perfect crystal, and the semilocal search for the defect's structures."]}}